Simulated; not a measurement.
{"formula": "RbCu2Sc3Te6", "space_group": "C2/m", "property": "relaxed structure and formation energy", "method": {"name": "r²SCAN+rVV10", "program": "dft"}, "notes": ["A learned potential took the relaxation's first steps, and DFT finished it. No distortion of lower symmetry was looked for, except any that an order of spins or orbitals brings, so the crystal may be unstable against one.", "The values with spin–orbit coupling rest on a further run, with no atom moved. All the others leave it out.", "The hull is built from a list of measured and predicted phases of these elements, in the same method. Most of those were relaxed by a learned potential and then loosely by DFT, which in a few left the potential's cell as it was.", "In our tests the cohesive energies of 22 transition metals missed by 0.4 eV per atom on average, and a compound carries its elements' errors in proportion.", "A label such as Sc1 counts that element's sites, in the structure's order.", "The formation energy is relative to bcc Rb, fcc Cu, hcp Sc (ferromagnetic in r²SCAN+rVV10, unlike the real metal; the moments lower that metal by about 40 meV per Sc atom) and trigonal Te.", "Our list of phases has no other structure of this formula, so none was compared.", "r²SCAN+rVV10 puts Cu's and Ag's filled d levels too high, so such a compound's gap is typically 0.6 to 1.1 eV too narrow, and can close.", "With spin–orbit coupling a gap in r²SCAN+rVV10 is usually too narrow, so it needn't be nearer the real one than the gap without."], "caution": "Some of these results are doubtful; see the notes after them.", "values": {"formation_energy_eV_per_atom": -1.127, "energy_above_hull_meV_per_atom": 0, "cohesive_energy_eV_per_atom": 4.19, "band_gap_eV": 0.19, "gap_is_direct": false, "least_direct_gap_eV": 0.56, "density_g_per_cm3": 5.38, "volume_Å3_per_atom": 28.64, "magnetic_order": "none", "formation_energy_with_spin_orbit_eV_per_atom": -1.118, "band_gap_with_spin_orbit_eV": 0.08, "least_direct_gap_with_spin_orbit_eV": 0.49, "dimensions_of_bonding": 3, "is_polar": false, "nearest_neighbours_Å": {"Cu–Cu": 2.58, "Cu–Te": 2.59, "Cu–Sc": 2.8, "Sc–Te": 2.89, "Rb–Te": 3.81}, "neighbours": {"Rb": "10 Te (4 at 3.81, 2 at 4.03 and 4 at 4.20 Å) and 2 Rb at 4.13 Å", "Cu": "2 Cu at 2.58 Å, 4 Te (1 at 2.59, 1 at 2.66 and 2 at 2.67 Å) and 1 Sc at 2.80 Å [CuTe₄ tetrahedron, angles 101 to 121°]", "Sc1": "6 Te (2 at 2.89 and 4 at 2.93 Å) [ScTe₆ octahedron]", "Sc2": "1 Cu at 2.80 Å and 6 Te (1 at 2.89, 3 at 2.91 and 2 at 2.99 Å) [ScTe₆ octahedron, angles 85 to 93°]", "Te1": "4 Sc (1 at 2.89 and 3 at 2.91 Å) and 1 Rb at 4.03 Å", "Te2": "3 Cu (1 at 2.59 and 2 at 2.67 Å), 2 Sc at 2.99 Å and 2 Rb at 3.81 Å", "Te3": "1 Cu at 2.66 Å, 3 Sc (1 at 2.89 and 2 at 2.93 Å) and 2 Rb at 4.20 Å"}, "lowest_mixture_of_other_formulas": [{"formula": "RbSc3Te5", "space_group": "C2/m", "share_of_atoms": 0.75, "formation_energy_eV_per_atom": -1.473, "structure_is_by_analogy": true}, {"formula": "Cu7Te4", "space_group": "P-3m1", "share_of_atoms": 0.229, "formation_energy_eV_per_atom": -0.071, "structure_is_from": "OQMD"}, {"formula": "Cu", "share_of_atoms": 0.021}], "energy_above_that_mixture_meV_per_atom": -6}, "structure": {"cell": {"a": 17.707, "b": 4.131, "c": 10.283, "beta": 113.95}, "sites": [["Rb", "2a", 0, 0, 0], ["Cu", "4i", 0.2726, 0, 0.0824], ["Sc", "2c", 0, 0, 0.5], ["Sc", "4i", 0.2873, 0, 0.364], ["Te", "4i", 0.1396, 0, 0.422], ["Te", "4i", 0.3019, 0, 0.8553], ["Te", "4i", 0.4259, 0, 0.2837]], "relaxed_in": "r²SCAN+rVV10", "before_relaxation": {"source": "a guess, made by putting other elements into another crystal's structure, and relaxing or resizing it with learned potentials", "space_group": "C2/m", "cell": {"a": 17.769, "b": 4.158, "c": 10.341, "beta": 113.7}, "sites": [["Rb", "2a", 0, 0, 0], ["Cu", "4i", 0.273, 0, 0.0825], ["Sc", "2c", 0, 0, 0.5], ["Sc", "4i", 0.2875, 0, 0.3631], ["Te", "4i", 0.1403, 0, 0.4243], ["Te", "4i", 0.301, 0, 0.8552], ["Te", "4i", 0.426, 0, 0.2849]]}}, "notes_on_the_results": {"notes": ["With a gap as narrow as this crystal's, r²SCAN+rVV10 can put the wrong valley lowest, as it does in Ge.", "Through its 4 Te, Cu shares a face with 1 Sc, edges with 2 Cu, and corners with 2 Cu (Cu–Te–Cu 102°) and 6 Sc. Through its 6 Te, Sc1 shares edges with 6 Sc, and corners with 4 Cu and 2 Sc (Sc–Te–Sc 176°). Through its 6 Te, Sc2 shares a face with 1 Cu, edges with 6 Sc, and corners with 4 Cu and 1 Sc (Sc–Te–Sc 176°). That count leaves out Rb.", "The relaxed crystal is itself among the listed phases, one built by analogy with a form of CsCu₂Sc₃Te₆.", "No moments survive from a start with parallel spins.", "The band gap is indirect, from Γ to the zone-boundary point k = (0.5, 0.5, 0). The least direct gap lies at a point near k = (0.49, 0, 0.13). Here k is in the reciprocal axes of the conventional cell."], "on_the_method": {"known_error": "On compounds with a large volume per atom in our tests, it missed measured formation enthalpies by 0.06 eV per atom and volumes by 1.7% on average. Its competing phases and elements may have used any of our builds. Put on one zero, their energies agreed within 0.13 meV per atom in nine of ten, but about one magnetic run in fifty ended in another state."}}, "run_times": {"relaxation_and_ground_state": ["The learned potential PET-MAD, first guess at the structure, which DFT may not use (12 atoms): 10 s on 4 vCPUs (AMD EPYC).", "r²SCAN+rVV10 single point, 4 runs (12 atoms, 36 k-points): from 12 s (light settings) to 51 s (spin-polarised) on 4 vCPUs (Intel Xeon), summing to 1.9 min.", "r²SCAN+rVV10 single point, 2 runs (12 atoms): 10 s (108 k-points) and 11 s (160 k-points) on 16 vCPUs (Intel Xeon).", "r²SCAN+rVV10 relaxation (12 atoms, 60 k-points, 5 steps): 12 s on 16 vCPUs (Intel Xeon).", "r²SCAN+rVV10 single point with band energies, 2 runs (12 atoms, 81 k-points): 10 s (bands at 36 k-points) and 23 s (bands at 131 k-points) on 16 vCPUs (Intel Xeon).", "r²SCAN+rVV10+SOC single point with band energies, 2 runs (12 atoms, 36 k-points): 23 s (bands at 11 k-points) and 36 s (with a search for the band edges over many further k-points) on 16 vCPUs (Intel Xeon).", "Together these used 42 vCPU-minutes."]}}